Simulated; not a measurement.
{"material": "amorphous Si₀.₈Hf₀.₂O₁.₇₁N₀.₁₉ on 3C-SiC", "family": "amorphous insulators on silicon, germanium and other cubic channels", "design": {"channel": "3C-SiC", "host": "Si", "guest": "Hf", "share": 0.2, "nitrogen": 0.1}, "what": "one cell of amorphous Si₀.₈Hf₀.₂O₁.₇₁N₀.₁₉", "formula": "Hf8N8O68Si32", "method": "Quenched from the melt with the learned potential PET-MAD, which also gave the vibrations, and relaxed with its cell in r²SCAN (our DFT code). The gap with vibrations is from one snapshot, so its difference from the gap at rest is noisy. A gap is at Γ. It passes over one filled level for every 20 anions, and up to as many empty ones that are spread over fewer than ten atoms. The optical permittivity is from r²SCAN in VASP.", "check_against_measurements": {"summary": "This method failed its check, against internal photoemission from one group on 12 channels and photoemission from seven groups on silicon. Between channels, a change in the insulator's conduction edge over the channel's valence edge was 0.68 eV off (root mean square), where 0.5 was allowed and predicting no change gives 0.70. A change of insulator was 0.69 eV off for electrons, against 0.64, and 0.87 for holes, against 0.92. Without silica, both were about twice as far off as predicting no change. Against internal photoemission, the conduction edges of insulators other than silica lay 0.5 eV too low on silicon, on average, and 0.5 eV too high on germanium. Barriers for holes were 0.7 eV too high on average, and Al₂O₃'s and HfO₂'s on silicon 0.9 to 2.3 eV too high. Nine of the alloy channels weren't compared, SiGe among them. The channel's gap, which the barrier for electrons subtracts, is unchecked, as are the density, the permittivity and the bonds.", "properties": {}}, "caveats": ["By our own rule, a cell is partly crystallised if its cations' strongest Bragg peak is over half a perfect crystal's. Glassy ones have 0.15 to 0.4 of it, and some lie between.", "The hybrid's gaps of these glasses can miss those of real films by about 2 eV either way. Silica's is 9.9 eV against a measured 8.9 (Afanas'ev and Stesmans, 2000)."], "quench_ps": 13.8, "partly_crystallised": false, "density_g_cm3": 3.147, "optical_permittivity_zz": 2.401, "gap_ev": {"r2scan": 4.922, "hse06": 5.891, "dielectric_dependent_pbe0": 8.254, "dielectric_dependent_pbe0_with_vibrations": 8.298}, "cations": {"Hf": {"anions_around": 5.0, "median_bond_angstrom": 1.989}, "Si": {"anions_around": 3.969, "median_bond_angstrom": 1.627}}, "largest_force_left_ev_angstrom": 0.049, "structure_from_learned_potential": {"lattice_angstrom": [[12.335, 0.0, 0.0], [0.0, 12.335, 0.0], [0.0, 0.0, 12.335]], "sites_fractional": [["N", 0.7102, 0.9661, 0.154], ["O", 0.3155, 0.2547, 0.8507], ["N", 0.5152, 0.9531, 0.1878], ["O", 0.311, 0.9006, 0.5406], ["O", 0.442, 0.0414, 0.465], ["O", 0.3666, 0.7907, 0.1589], ["O", 0.7537, 0.5175, 0.8179], ["Si", 0.0875, 0.3461, 0.4565], ["O", 0.6421, 0.3615, 0.1426], ["O", 0.6436, 0.7935, 0.6077], ["O", 0.582, 0.5406, 0.6911], ["N", 0.7404, 0.6009, 0.0503], ["O", 0.5581, 0.4671, 0.8965], ["O", 0.5788, 0.978, 0.9703], ["Si", 0.0605, 0.7239, 0.9071], ["O", 0.1336, 0.6481, 0.8288], ["Si", 0.6756, 0.9019, 0.6749], ["Si", 0.5067, 0.9392, 0.8679], ["O", 0.191, 0.4068, 0.401], ["O", 0.2031, 0.0506, 0.9307], ["O", 0.3122, 0.9916, 0.1182], ["Si", 0.562, 0.3039, 0.4656], ["Si", 0.4013, 0.9181, 0.4469], ["Si", 0.8548, 0.7965, 0.8034], ["Si", 0.6044, 0.7584, 0.4873], ["O", 0.8612, 0.6434, 0.4062], ["Si", 0.3833, 0.9156, 0.199], ["O", 0.0457, 0.0473, 0.532], ["O", 0.412, 0.0242, 0.8529], ["Hf", 0.6375, 0.5201, 0.1547], ["Si", 0.0365, 0.5202, 0.6195], ["Si", 0.735, 0.735, 0.0256], ["O", 0.263, 0.5833, 0.2893], ["O", 0.8195, 0.7883, 0.1143], ["O", 0.4514, 0.8201, 0.8967], ["O", 0.7176, 0.5683, 0.2809], ["Hf", 0.9284, 0.9794, 0.4245], ["O", 0.233, 0.917, 0.7414], ["N", 0.6321, 0.6193, 0.4832], ["O", 0.2983, 0.197, 0.0536], ["Si", 0.6894, 0.0742, 0.4816], ["O", 0.8178, 0.0887, 0.4622], ["Hf", 0.9183, 0.3106, 0.2349], ["N", 0.9873, 0.8241, 0.8363], ["O", 0.0526, 0.5491, 0.3569], ["Hf", 0.311, 0.1165, 0.777], ["O", 0.5771, 0.3307, 0.3388], ["O", 0.6069, 0.1562, 0.2182], ["O", 0.1526, 0.8092, 0.958], ["Si", 0.2893, 0.302, 0.9709], ["Si", 0.1656, 0.5006, 0.3121], ["Si", 0.8352, 0.5566, 0.7208], ["Hf", 0.2522, 0.5988, 0.7434], ["O", 0.9945, 0.6429, 0.9843], ["O", 0.0163, 0.0493, 0.3068], ["O", 0.3119, 0.7279, 0.672], ["O", 0.7762, 0.5182, 0.6092], ["Si", 0.6473, 0.5207, 0.5777], ["O", 0.1297, 0.8069, 0.5966], ["O", 0.1243, 0.077, 0.1223], ["Si", 0.1119, 0.1367, 0.5877], ["Si", 0.6207, 0.0276, 0.2444], ["O", 0.4914, 0.5666, 0.1916], ["O", 0.7739, 0.2749, 0.285], ["O", 0.4341, 0.2705, 0.4904], ["O", 0.1573, 0.1227, 0.7058], ["Si", 0.7311, 0.6472, 0.3841], ["Hf", 0.1251, 0.9259, 0.8588], ["O", 0.9093, 0.4432, 0.1463], ["O", 0.5812, 0.9269, 0.7618], ["O", 0.9544, 0.5018, 0.7221], ["O", 0.0161, 0.4208, 0.5369], ["O", 0.6769, 0.996, 0.5861], ["Si", 0.6257, 0.5463, 0.8151], ["O", 0.9303, 0.855, 0.5359], ["Hf", 0.3526, 0.6343, 0.1645], ["O", 0.1395, 0.248, 0.531], ["Si", 0.0237, 0.7653, 0.5333], ["N", 0.6041, 0.7789, 0.046], ["O", 0.4418, 0.6188, 0.9906], ["Si", 0.4325, 0.4935, 0.9278], ["O", 0.3877, 0.394, 0.0005], ["O", 0.7834, 0.7774, 0.9118], ["O", 0.6443, 0.0124, 0.3719], ["O", 0.95, 0.1842, 0.15], ["O", 0.9643, 0.6761, 0.2193], ["Si", 0.9784, 0.6575, 0.3457], ["O", 0.6087, 0.4044, 0.5333], ["N", 0.1701, 0.3646, 0.9844], ["Si", 0.2368, 0.0805, 0.0588], ["O", 0.361, 0.5153, 0.8224], ["Si", 0.2495, 0.8368, 0.6356], ["O", 0.8587, 0.8969, 0.304], ["O", 0.4055, 0.1336, 0.6509], ["O", 0.4913, 0.8217, 0.4605], ["O", 0.1644, 0.5121, 0.6472], ["O", 0.9356, 0.9716, 0.121], ["Si", 0.5205, 0.7222, 0.9487], ["Si", 0.65, 0.2774, 0.2426], ["Si", 0.4672, 0.1488, 0.5366], ["Si", 0.0065, 0.0689, 0.1784], ["O", 0.0094, 0.3006, 0.3644], ["Hf", 0.8994, 0.5931, 0.102], ["O", 0.7916, 0.8907, 0.7358], ["N", 0.6051, 0.1793, 0.5133], ["O", 0.2394, 0.5707, 0.0637], ["O", 0.1343, 0.4402, 0.1954], ["O", 0.8463, 0.6862, 0.7317], ["O", 0.6862, 0.7739, 0.3818], ["Si", 0.8334, 0.9065, 0.1768], ["Si", 0.6005, 0.9147, 0.0839], ["O", 0.3481, 0.9167, 0.3269], ["O", 0.0067, 0.6407, 0.5755], ["Si", 0.1788, 0.4576, 0.0739], ["O", 0.5965, 0.6681, 0.8563], ["O", 0.0481, 0.7531, 0.4029]]}, "structure_after_r2scan": {"lattice_angstrom": [[12.218, -0.333, 0.06], [-0.333, 12.172, 0.042], [0.06, 0.042, 12.524]], "sites_fractional": [["N", 0.7224, 0.9686, 0.1531], ["O", 0.317, 0.2728, 0.8594], ["N", 0.5245, 0.963, 0.1762], ["O", 0.2971, 0.8765, 0.5167], ["O", 0.4457, 0.0265, 0.4847], ["O", 0.3655, 0.7886, 0.161], ["O", 0.7362, 0.5269, 0.8206], ["Si", 0.0773, 0.337, 0.4774], ["O", 0.6297, 0.3755, 0.1488], ["O", 0.6276, 0.783, 0.619], ["O", 0.5662, 0.5408, 0.6933], ["N", 0.7455, 0.5998, 0.0481], ["O", 0.5402, 0.4785, 0.9006], ["O", 0.6035, 0.9845, 0.9645], ["Si", 0.0618, 0.7467, 0.8943], ["O", 0.1213, 0.6573, 0.8224], ["Si", 0.6723, 0.8987, 0.6713], ["Si", 0.5198, 0.9565, 0.8675], ["O", 0.1798, 0.4143, 0.4288], ["O", 0.2219, 0.0565, 0.9245], ["O", 0.3225, 0.989, 0.1107], ["Si", 0.5798, 0.2958, 0.4666], ["Si", 0.4023, 0.908, 0.4421], ["Si", 0.8556, 0.8058, 0.7995], ["Si", 0.5992, 0.7531, 0.4954], ["O", 0.8469, 0.6189, 0.4029], ["Si", 0.3915, 0.9167, 0.1931], ["O", 0.0422, 0.0403, 0.5481], ["O", 0.4358, 0.0513, 0.8562], ["Hf", 0.6187, 0.5334, 0.1482], ["Si", 0.0163, 0.5058, 0.6284], ["Si", 0.7398, 0.7366, 0.0224], ["O", 0.2483, 0.5821, 0.2963], ["O", 0.825, 0.7922, 0.1096], ["O", 0.4542, 0.8387, 0.9011], ["O", 0.6868, 0.5881, 0.2757], ["Hf", 0.9341, 0.9748, 0.4226], ["O", 0.2402, 0.9141, 0.7221], ["N", 0.6179, 0.6127, 0.4852], ["O", 0.3123, 0.2006, 0.0544], ["Si", 0.6932, 0.0688, 0.4755], ["O", 0.8234, 0.085, 0.4511], ["Hf", 0.9683, 0.3256, 0.2366], ["N", 0.9894, 0.8437, 0.8245], ["O", 0.0274, 0.5137, 0.336], ["Hf", 0.326, 0.1353, 0.788], ["O", 0.6284, 0.3283, 0.3514], ["O", 0.6491, 0.1674, 0.2143], ["O", 0.1609, 0.832, 0.935], ["Si", 0.2817, 0.3091, 0.9824], ["Si", 0.1591, 0.4851, 0.3214], ["Si", 0.8239, 0.5607, 0.7258], ["Hf", 0.2371, 0.5954, 0.7443], ["O", 0.9891, 0.6778, 0.9808], ["O", 0.0399, 0.0363, 0.3119], ["O", 0.3083, 0.7189, 0.6656], ["O", 0.7641, 0.5273, 0.6153], ["Si", 0.6351, 0.5195, 0.5835], ["O", 0.1214, 0.787, 0.5974], ["O", 0.1388, 0.074, 0.119], ["Si", 0.1103, 0.1297, 0.6074], ["Si", 0.6343, 0.0352, 0.2372], ["O", 0.4658, 0.5624, 0.1796], ["O", 0.8101, 0.3299, 0.2421], ["O", 0.4482, 0.2557, 0.4702], ["O", 0.1586, 0.1102, 0.723], ["Si", 0.7184, 0.6451, 0.3871], ["Hf", 0.1318, 0.9477, 0.8327], ["O", 0.9916, 0.4541, 0.1047], ["O", 0.5841, 0.941, 0.7562], ["O", 0.9343, 0.493, 0.7319], ["O", 0.9924, 0.4034, 0.5487], ["O", 0.6806, 0.9779, 0.5694], ["Si", 0.6091, 0.5555, 0.8145], ["O", 0.9326, 0.8387, 0.5185], ["Hf", 0.3283, 0.6302, 0.1613], ["O", 0.1327, 0.2484, 0.5589], ["Si", 0.0185, 0.7446, 0.5271], ["N", 0.6075, 0.7799, 0.0437], ["O", 0.4244, 0.6336, 0.9869], ["Si", 0.4151, 0.5058, 0.9318], ["O", 0.3726, 0.4117, 0.0139], ["O", 0.7845, 0.7849, 0.9085], ["O", 0.6401, 0.0176, 0.3645], ["O", 0.9761, 0.1859, 0.1733], ["O", 0.9496, 0.6632, 0.2204], ["Si", 0.9656, 0.6312, 0.3424], ["O", 0.6032, 0.3968, 0.5456], ["N", 0.1565, 0.3486, 0.9997], ["Si", 0.2514, 0.0796, 0.0542], ["O", 0.3417, 0.5188, 0.8287], ["Si", 0.2458, 0.8248, 0.6249], ["O", 0.8622, 0.8942, 0.3024], ["O", 0.4059, 0.1489, 0.6507], ["O", 0.4895, 0.8126, 0.4585], ["O", 0.1444, 0.5008, 0.6562], ["O", 0.9481, 0.9749, 0.1261], ["Si", 0.5151, 0.7344, 0.9472], ["Si", 0.68, 0.2959, 0.2369], ["Si", 0.4729, 0.1434, 0.5388], ["Si", 0.0272, 0.0659, 0.1868], ["O", 0.0115, 0.2805, 0.3808], ["Hf", 0.9094, 0.5952, 0.0875], ["O", 0.79, 0.8925, 0.7283], ["N", 0.6158, 0.1724, 0.521], ["O", 0.1984, 0.5622, 0.0817], ["O", 0.1441, 0.4002, 0.2182], ["O", 0.8518, 0.6906, 0.7351], ["O", 0.693, 0.7763, 0.4004], ["Si", 0.8414, 0.9072, 0.1767], ["Si", 0.6127, 0.9199, 0.0786], ["O", 0.3627, 0.9238, 0.3205], ["O", 0.9873, 0.6218, 0.5751], ["Si", 0.1309, 0.4428, 0.0857], ["O", 0.5841, 0.6797, 0.8516], ["O", 0.0496, 0.7168, 0.4024]]}, "run_times": ["r²SCAN and HSE06 on the channel's crystal in our DFT code (8 atoms): 9 s on 16 vCPUs (AMD EPYC).", "melt, quench and vibrations of the glass with PET-MAD, 6 runs (116 atoms): 3,209 to 3,481 s each on 4 vCPUs (AMD EPYC).", "r²SCAN relaxation of the glass in our DFT code, 6 runs (116 atoms): 228 to 942 s each on 16 vCPUs (AMD EPYC, Intel Xeon).", "levels of the glass in our DFT code, once with HSE06 and twice with dielectric-dependent PBE0, 6 runs (116 atoms): 462 to 1,252 s each on 16 vCPUs (AMD EPYC, Intel Xeon).", "melt and quench of the insulator on the channel with PET-MAD, 10 runs (236 atoms): 994 to 2,784 s each on 16 vCPUs (AMD EPYC).", "r²SCAN relaxation of the stack in our DFT code, 10 runs (236 atoms): 103 to 239 s each on 16 vCPUs (AMD EPYC, Intel Xeon)."]}